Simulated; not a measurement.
{"formula": "KV(SO4)2", "space_group": "R-3", "property": "magnetic ground state among collinear orders", "method": {"name": "r²SCAN+U (U = 1 eV on V)", "program": "dft", "known_error": "On oxides and halides with a U in our tests, it told rightly whether a magnet has a net moment or is an antiferromagnet in 158 of 184, missed measured ordered moments by 0.3 μB on average, and gave an order to 10 of 11 that really have none. Its competing phases and elements may have used one too. Put on one zero, their energies agreed within 0.13 meV per atom in nine of ten, but about one magnetic run in fifty ended in another state."}, "notes": ["The moments are spins alone, and a site's is that within a sphere whose radius is about 0.4 of its atom's shortest bond.", "In our tests on oxides, the gap in r²SCAN with a U missed measured ones by 0.5 eV on average, and was about as often too wide as too narrow."], "caution": "Some of these results are doubtful; see the notes after them.", "structure": {"cell": {"a": 4.805, "c": 23.699}, "sites": [["K", "3a", 0, 0, 0], ["V", "3b", 0, 0, 0.5], ["S", "6c", 0, 0, 0.2381], ["O", "6c", 0, 0, 0.2993], ["O", "18f", 0.0287, 0.3902, 0.8834]], "relaxed_in": "r²SCAN+U (U = 1 eV on V)", "starting_structure": "a calculated one from the Materials Project"}, "values": {"magnetic_order": "ferromagnetic", "kind_of_order_is_decided_in_this_method": false, "net_moment_μB_per_formula_unit": 2.0, "magnetisation_T": 0.15, "site_moments_μB": {"V": 1.58}, "list_of_orders": [{"order": "parallel spins", "energy_meV_per_magnetic_atom": 0}, {"order": "spins opposed in none of the V–V pairs at 4.81 Å and all at 8.37 Å", "energy_meV_per_magnetic_atom": 0.0}, {"order": "spins opposed in 2/3 of the V–V pairs at 4.81 Å and 2/3 at 8.37 Å", "energy_meV_per_magnetic_atom": 0.7}, {"order": "spins opposed in 2/3 of the V–V pairs at 4.81 Å and 1/3 at 8.37 Å", "energy_meV_per_magnetic_atom": 0.7}]}, "ground_state": {"method": "r²SCAN+U", "program": "dft", "energy_above_hull_meV_per_atom": 0}, "notes_on_the_results": {"notes": ["By their coarse meshes of k-points, the list's energies can be several meV off.", "The lowest orders that were compared lie within 1 meV per magnetic atom of each other, so in this method the crystal would order only below about 10 K, if at all, unless other pairs of spins couple more strongly.", "The magnetic order is undecided, since the lowest states are too close to rank with confidence. One of them has opposed spins and no net moment, and the values are for another.", "This is the lowest state found from five collinear starts. The list's distances and energies, per V, are from rougher runs with fewer k-points, on the structure relaxed from parallel spins. With the full k-points, and relaxed only where that promised a gain, the best other state lies within 0.1 meV per V of it. In the rougher runs, an opposed order at +0.7 meV per V has a gap in r²SCAN+U that is 0.17 eV wider than parallel spins'. The list leaves out the state without moments, which lies at +2106.", "The electrons with a U may settle in several states, and this is the lowest that a search found in this cell."]}}